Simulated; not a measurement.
{"formula": "BaMn2Al9", "space_group": "P6/mmm", "property": "plasma frequency and Fermi velocity", "method": {"name": "r²SCAN", "program": "The DFT code and BoltzTraP2 26.3.1", "known_error": "In our tests on 28 metals, its plasma frequencies missed the measured ones by 13% in the median and were mostly too high, most of all in the magnets Fe and FeSn, at 1.7 and 2.6 times the measured."}, "notes": ["BoltzTraP2 interpolated the bands from 228 irreducible k-points. The sums over the Fermi surface are at 300 K, without spin–orbit coupling. The plasma frequency is Drude's, unscreened. All electrons are taken to have one mean free path λ, which isn't calculated. Correlations that make electrons heavier are left out.", "These are the figures of the magnetic order that is given, and can change much with that order.", "The remaining notes are on the crystal's structure and ground state.", "r²SCAN can give a metal moments that are too large, or that the real one lacks, and can choose the wrong order."], "structure": {"cell": {"a": 8.122, "c": 3.941}, "sites": [["Ba", "1a", 0, 0, 0], ["Mn", "2c", "1/3", "2/3", 0], ["Al", "3f", 0.5, 0, 0], ["Al", "6m", 0.216, 0.432, 0.5]], "relaxed_in": "r²SCAN", "starting_structure": "a calculated one from the Alexandria database"}, "values": {"plasma_frequency_eV": 3.44, "rms_fermi_velocity_1e5_m_per_s": 5.79, "resistivity_times_mean_free_path_1e-16_ohm_m2": 25.2, "lowest_plasma_frequency_eV": 3.19, "highest_plasma_frequency_eV": 3.91, "resistivity_times_mean_free_path_along_best_axis_1e-16_ohm_m2": 20.1, "resistivity_times_mean_free_path_along_worst_axis_1e-16_ohm_m2": 28.8, "spin_polarisation_of_current_percent": -14}, "ground_state": {"method": "r²SCAN", "program": "dft", "energy_above_hull_meV_per_atom": 38, "magnetic_order": "ferromagnetic"}, "notes_on_the_results": {"notes": ["The plasma frequency is 3.19 eV in the ab plane and 3.91 along c, with a root mean square of 3.44.", "The resistivity times λ is 28.8 × 10⁻¹⁶ Ω m² in the ab plane and 20.1 along c, with a harmonic mean of 25.2.", "The mean plasma frequency is 2.26 eV for the majority spin and 2.60 eV for the minority spin, which add in squares. In these sums the two spins have 0.08 and 0.18 states per eV and atom, with root-mean-square velocities of 6.93 and 5.22 × 10⁵ m/s. With one relaxation time, the current's spin polarisation is 14%, in favour of the minority spin."]}, "run_times": {"this_property": ["r²SCAN single point with band energies, 5 runs (12 atoms, 468 k-points, spin-polarised): from 15 s (bands at 49 k-points) to 26 s (bands at 320 k-points) on 16 vCPUs (AMD EPYC), summing to 93 s.", "BoltzTraP2, band interpolation and Boltzmann transport, 3 runs (12 atoms, 11 bands): from 6 s (49 irreducible k-points) to 7 s (228 irreducible k-points) on 4 vCPUs (AMD EPYC), summing to 19 s.", "Together these used 26 vCPU-minutes."]}}